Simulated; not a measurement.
{"property": "binding of a point defect to a dislocation", "host": "InP", "host_structure": "zinc-blende", "dislocation": "perfect screw dislocation", "burgers_vector": "1/2⟨110⟩, 4.18 Å long", "line": "⟨110⟩", "form": "glide set, reconstructed with a double period, which in r²SCAN lies 0.01 eV/Å above the lowest form found", "defect": "As in place of P", "series": ["Substitutes for P, and its vacancy, at the perfect screw dislocation (glide set) in InP, by defect", "As in place of P at the dislocations of InP, by dislocation"], "definition": "The defect's energy in the perfect crystal less that at its best place found at the core, each over the same cell without it, so that a positive value means attraction. The defect is defined by the atoms added and removed, and may take any shape. The main value has the Fermi level at the middle of each method's own gap, and on each side the charge that HSE06 makes stable there, among those found. The cores' own bands keep their filling.", "cell": "A periodic cell of 576 atoms, 16.7 Å long along the line, has two straight dislocations of opposite sign. Each lies 20 Å from the nearest other, and the cell was strained to cancel its mean stress, except along the line. They were begun undissociated, and the cell is too small for widely split partials. One dislocation takes the defect.", "method": "Plane-wave PAW DFT in our DFT code, at 0 K, with no vibrations or spin–orbit coupling. Every run has a cutoff of 330 eV (the middle of its fade, and below the program's default for many elements) and Gaussian smearing of 0.01 eV. r²SCAN relaxed the structures, at its own lattice. The values in HSE06 and a dielectric-dependent r²SCAN hybrid (10.3% exact exchange, which is 1/ε∞ in r²SCAN) are single points on those. Each supercell's energy follows our DFT code's search for lower electronic states, magnetic ones included. The reference is a perfect supercell of 576 atoms with the same length along the line. Forces are under 0.02 eV/Å, at the k-point (¼, ¼, ¼). Charged cells have Kumagai and Oba's correction, with r²SCAN's static permittivity (a mean of 12.7), and the two cells are aligned by the potential at the atoms farthest from the cores. A charge counts only where our own test finds its carriers bound to the defect, and not spread through the cell or along a core. A carrier that only a hybrid's own relaxation would trap is missed.", "search": "At the core the learned potential PET-MAD made 62 relaxations, from unlike sites and from random leaps. At each charge of the main search another learned potential relaxed 42 starts. DFT relaxed 32 structures: the lowest of those and some sites picked for their strain or bonding, and at other charges its own lowest and some with a bond opened. The perfect crystal was searched likewise, with 3 in DFT.", "known_errors": "This kind of calculation missed its small check against measurements. In Si, r²SCAN binds neutral O 44% and neutral B 90% more strongly than measured, and neutral Au 53% more weakly, though measurements average over sites. A weaker check of sites, mostly against images of nitride alloys, passed with 9 of 10: in eight cases in GaN, AlN and diamond (four from one experiment) r²SCAN puts the solute on the observed side of the core, as its size alone would, and in GaN it picks the dislocation that gathers more Al, but not the one that gathers more Mg. Binding energies in other hosts, and the charge levels, are unchecked. In 15 repeats, a cell with 1.8 times the atoms changed r²SCAN's binding by 0.025 eV (3%) on average, and by up to 0.08 eV (20%) for a charged dopant in GaAs. In 5, a longer line changed it by 0.016 eV (1%) on average. In 29 random cases, two searches from different seeds, one twice as wide and neither with exchanges of atoms, gave main values within 0.05 eV in 25. For a vacancy and an interstitial in SiC they differed by 0.6 and 0.7 eV (19 and 66%). In 6 cases the energy at some charge differed by over 0.1 eV, so the other charges and the levels are less sure. On 67 bindings in 14 semiconductors, r²SCAN in VASP differed by 0.024 eV (2%) on average, and at most by 0.18 eV (43%), for Cu in InP. That leaves out five in which VASP ended in another spin state, and those in which it gave no value. In 58 tests of r²SCAN, PBEsol and RPBE on small cells, these settings gave forces within 0.5% of those at 600 eV with the default cores.", "charge": {"at_the_core": 0, "in_the_perfect_crystal": 0}, "binding_energy_eV": {"r²SCAN": 0.08, "HSE06": 0.09, "dielectric-dependent r²SCAN hybrid": 0.08}, "agreement": "All find attraction. They span 0.01 eV, or 12% of their mean size.", "by_charge": {"+2": {"r²SCAN at the core": "4 In at 2.65–2.68 Å, 0.0 μB, but not stable while the clean core is neutral, so the core itself may hold these carriers", "r²SCAN in the perfect crystal": "leaves holes in a band"}, "+1": {"r²SCAN at the core": "4 In at 2.64–2.67 Å, 1.0 μB, but not stable while the clean core is neutral, so the core itself may hold these carriers", "r²SCAN in the perfect crystal": "not calculated"}, "0": {"r²SCAN at the core": "4 In at 2.58–2.75 Å, 0.0 μB", "r²SCAN in the perfect crystal": "4 In at 2.62 Å, 0.0 μB", "binding_eV": {"r²SCAN": 0.08, "HSE06": 0.09}}, "−1": {"r²SCAN at the core": "4 In at 2.58–2.75 Å, 1.0 μB, but not stable while the clean core is neutral, so the core itself may hold these carriers", "r²SCAN in the perfect crystal": "not calculated"}, "−2": {"r²SCAN at the core": "4 In at 2.58–2.75 Å, 0.0 μB, but not stable while the clean core is neutral, so the core itself may hold these carriers", "r²SCAN in the perfect crystal": "leaves electrons in a band"}}, "charge_levels": {"about": "Transitions between the charges that count, in eV above the perfect crystal's valence edge, so with no shallow, hydrogen-like ones. HSE06 has only the charges that r²SCAN makes stable, or nearly so, in or near its gap, at the core or in the crystal. The core's are given only within the window in which the clean core stays neutral, as judged by the clean array's bands and by opening a bond to trap two carriers.", "r²SCAN": {"crystal's_gap": 1.03, "in_the_perfect_crystal": "none found", "window": [0.25, 0.93], "at_the_core": "none found", "binding_eV_with_the_Fermi_level_at_the_window's_ends": [0.12, 0.08]}, "HSE06": {"crystal's_gap": 1.36, "in_the_perfect_crystal": "none found", "window": [0.55, 1.25], "at_the_core": "none found", "binding_eV_with_the_Fermi_level_at_the_window's_ends": [0.13, 0.09]}}, "by_place": {"about": "r²SCAN's binding at each unlike place that it relaxed, with the charge 0 there and in the perfect crystal.", "columns": ["x from the core's middle (Å)", "y", "the clean site's volume (% over the crystal's)", "nearest atoms", "binding (eV)"], "rows": [[2.4, 3.2, 2.4, "4 In at 2.58–2.75 Å", 0.08], [3.7, -0.1, 2.3, "4 In at 2.64–2.67 Å", 0.08], [1.4, -3.4, 2.3, "4 In at 2.63–2.66 Å", 0.08], [-2.1, -3.4, 2.3, "4 In at 2.58–2.75 Å", 0.08], [-1.2, 3.3, 3.9, "4 In at 2.61–2.68 Å", 0.05], [0.4, -0.3, -3.9, "1 P + 3 In at 2.39–2.73 Å", 0.03], [-10.6, -10.3, 0.0, "4 In at 2.62 Å", 0.0, "between the dislocations"], [4.0, -0.2, -4.2, "4 In at 2.58–2.64 Å", -0.05], [3.9, -0.2, 2.3, "4 In at 2.61–2.66 Å", -0.22]]}, "structures_in_r²SCAN": {"about": "Of the main states. Atoms are given in Å from the guest, with z along the line, and at the core y normal to {111}. The crystal's nearest neighbours are 2.56 Å apart. A Löwdin charge depends on its basis, and suits only a comparison of the two places.", "clean_core": {"period_ang": 8.35, "in_8.35_ang_of_line": {"rings_of_3_4_5_or_7_atoms": {"5": 4, "7": 8}, "atoms_without_their_four_usual_neighbours": {"In bonded to 1 In and 3 P": 2, "P bonded to 3 In and 1 P": 2}}, "shortest_and_longest_bonds_ang": {"In–P": [2.52, 2.69], "P–P": [2.26, 2.26], "In–In": [2.95, 2.95]}, "least_and_greatest_bond_angle_deg": [90, 128]}, "at_the_core": {"ang_from_the_core's_middle": 4.0, "clean_site's_Voronoi_volume_percent_over_the_crystal's": 2.4, "clean_site's_neighbours": {"In": 4}, "electron's_potential_energy_at_the_clean_site_over_the_far_atoms'_eV": -0.05, "nearest_atoms": "4 In at 2.58–2.75 Å", "ang_off_its_site": 0.04, "host_atoms_that_moved_over_0.3_bonds": 0, "Lowdin_charge_e": -0.27, "moment_added_to_the_cell_muB": 0.0, "atoms": ["As 0.00 0.00 0.00", "In -1.29 0.98 -2.01", "In 2.46 0.95 -0.22", "In 0.15 -2.53 -0.90", "In -1.26 0.99 2.23", "P 1.25 -3.32 1.31", "P -3.68 0.18 -1.42", "P 3.66 0.11 1.84", "P 0.02 0.08 -4.18", "P 0.02 0.08 4.20", "P -1.25 3.54 -1.89", "P 2.41 3.52 -0.04", "In 0.25 -2.43 3.55", "P 3.69 0.12 -2.35", "In -3.75 -2.25 -0.49", "P -1.23 3.55 2.30", "P -2.07 -3.44 -2.06", "P -3.69 0.31 2.73"]}, "in_the_perfect_crystal": {"nearest_atoms": "4 In at 2.62 Å", "ang_off_its_site": 0.0, "host_atoms_that_moved_over_0.3_bonds": 0, "Lowdin_charge_e": -0.26, "moment_added_to_the_cell_muB": 0.0, "relaxation_volume_from_the_cell's_pressure_ang3": 5.1, "atoms": ["As 0.00 0.00 0.00", "In -1.24 0.87 -2.14", "In -1.24 0.87 2.14", "In 0.00 -2.62 0.00", "In 2.47 0.88 0.00", "P 0.00 0.00 4.19", "P 0.00 0.00 -4.19", "P 3.63 0.00 2.10", "P 1.21 -3.43 2.10", "P 3.63 0.00 -2.10", "P 1.21 -3.43 -2.10", "P 2.42 3.43 0.00", "P -1.21 3.43 2.10", "P -2.43 -3.42 0.00", "P -1.21 3.43 -2.10", "P -3.64 0.00 2.10", "P -3.64 0.00 -2.10"]}}, "run_times": ["r²SCAN relaxation of the host alone in the dipole's cell, with a search for lower electronic states, in our DFT code (576 atoms): 54 s on one H200.", "a search of a defect's sites and shapes, with the learned potential PET-MAD, 2 runs (576 atoms): 172 to 236 s each on 16 vCPUs (AMD EPYC, AMD EPYC 9755).", "r²SCAN relaxation of the defect in the dipole's cell, with a search for lower electronic states, in our DFT code, 32 runs (576 atoms): 53 to 493 s each on one H100.", "relaxations with a learned potential, and not DFT, 8 runs (576 atoms): 3 to 18 s each on one shared H100.", "r²SCAN relaxation of the host after the guest has left, in the dipole's cell, with a search for lower electronic states, in our DFT code (576 atoms): 70 s on one H100.", "HSE06 single point of the defect in the dipole's cell, with a search for lower electronic states, in our DFT code, 5 runs (576 atoms): 136 to 153 s each on one H100.", "HSE06 single point of the host alone in the dipole's cell, with a search for lower electronic states, in our DFT code (576 atoms): 109 s on one H200.", "r²SCAN relaxation of carriers that the clean core traps, in the dipole's cell, with a search for lower electronic states, in our DFT code, 3 runs (576 atoms): 59 to 450 s each on one H200.", "r²SCAN relaxation of carriers that the clean core traps, in the dipole's cell, with a search for lower electronic states, in our DFT code (576 atoms): 65 s on one H100.", "HSE06 single point of carriers that the clean core traps, in the dipole's cell, with a search for lower electronic states, in our DFT code, 2 runs (576 atoms): 107 to 114 s each on one H200.", "dielectric-dependent r²SCAN hybrid single point of the defect in the dipole's cell, with a search for lower electronic states, in our DFT code (576 atoms): 179 s on one H100.", "dielectric-dependent r²SCAN hybrid single point of the host alone in the dipole's cell, with a search for lower electronic states, in our DFT code (576 atoms): 151 s on one H100.", "r²SCAN relaxation of the host alone in the perfect supercell, with a search for lower electronic states, in our DFT code (576 atoms): 46 s on one H100.", "r²SCAN relaxation of the defect in the perfect supercell, with a search for lower electronic states, in our DFT code, 3 runs (576 atoms): 51 to 70 s each on one H200.", "HSE06 single point of the defect in the perfect supercell, with a search for lower electronic states, in our DFT code (576 atoms): 125 s on one H200.", "HSE06 single point of the host alone in the perfect supercell, with a search for lower electronic states, in our DFT code (576 atoms): 111 s on one H200.", "dielectric-dependent r²SCAN hybrid single point of the defect in the perfect supercell, with a search for lower electronic states, in our DFT code (576 atoms): 171 s on one H200.", "dielectric-dependent r²SCAN hybrid single point of the host alone in the perfect supercell, with a search for lower electronic states, in our DFT code (576 atoms): 148 s on one H200."]}